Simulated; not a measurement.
{"formula": "Cs3AgTe2O8", "space_group": "P-3m1", "property": "electric field gradients and quadrupole couplings", "method": {"name": "r²SCAN", "program": "dft", "known_error": "In our tests on 74 crystals, 83 quadrupole couplings of various elements lay typically 10% from the measured ones, and within 25% four times in five, though small ones can be far off."}, "notes": ["The gradients are for atoms at rest. Vzz is the tensor's principal value of largest size. A coupling is the size of eQVzz/h, for the isotope's tabulated quadrupole moment Q (Stone, IAEA, INDC(NDS)-0833, 2021). A site's number counts its element's sites in the structure's order.", "Spin–orbit coupling is left out, which can move the gradients at and beside Te. In our tests it moved some heavy elements' by next to nothing, and Bi's in Bi₂Se₃ by over half.", "The remaining notes are on the crystal's structure and ground state.", "r²SCAN puts Cu's and Ag's filled d levels too high, so such a compound's gap is typically 0.8 to 1.5 eV too narrow, and can close."], "structure": {"cell": {"a": 6.376, "c": 8.307}, "sites": [["Cs", "1a", 0, 0, 0], ["Cs", "2d", "1/3", "2/3", 0.3331], ["Ag", "1b", 0, 0, 0.5], ["Te", "2d", "1/3", "2/3", 0.7685], ["O", "2d", "1/3", "2/3", 0.9867], ["O", "6i", 0.1783, 0.8217, 0.689]], "relaxed_in": "r²SCAN", "starting_structure": "a calculated one from the Alexandria database"}, "values": {"sites": {"Cs1": {"Vzz_1e21_V_per_m2": -7.57, "asymmetry": 0.0, "isotope": "133Cs", "quadrupole_coupling_size_MHz": 0.627, "highest_NQR_line_MHz": 0.134}, "Cs2": {"Vzz_1e21_V_per_m2": 3.78, "asymmetry": 0.0, "isotope": "133Cs", "quadrupole_coupling_size_MHz": 0.314, "highest_NQR_line_MHz": 0.067}, "Ag": {"Vzz_1e21_V_per_m2": -0.71, "asymmetry": 0.0}, "Te": {"Vzz_1e21_V_per_m2": -4.93, "asymmetry": 0.0}, "O1": {"Vzz_1e21_V_per_m2": 15.2, "asymmetry": 0.0, "Vzz_axis": "along c (towards a neighbouring Te)", "isotope": "17O", "quadrupole_coupling_size_MHz": 9.43, "highest_NQR_line_MHz": 2.83}, "O2": {"Vzz_1e21_V_per_m2": 15.5, "asymmetry": 0.02, "Vzz_axis": "towards a neighbouring Te", "isotope": "17O", "quadrupole_coupling_size_MHz": 9.6, "highest_NQR_line_MHz": 2.88}}}, "ground_state": {"method": "r²SCAN", "program": "dft", "energy_above_hull_meV_per_atom": 53, "magnetic_order": "none"}, "notes_on_the_results": {"notes": ["By Löwdin's projections, O1's p orbital along the axis of Vzz holds 1.38 electrons, and the two across it 1.79 each on average; O2's p orbital along the axis of Vzz holds 1.41 electrons, and the two across it 1.78 each on average. These counts move charge from anions to cations, so they compare only between sites with like neighbours, and to about 0.03 electron. In our tests such counts followed large changes of a gradient, but not always those of about 10%."]}, "run_times": {"this_property": ["r²SCAN single point with electric field gradients (14 atoms, 144 k-points): 23 s on 4 vCPUs (Intel Xeon).", "r²SCAN single point (14 atoms, 144 k-points): 28 s on 4 vCPUs (Intel Xeon).", "Together these used 3.4 vCPU-minutes."]}}